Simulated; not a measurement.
{"formula": "C10H8O8Zn", "space_group": "C2/c", "property": "band gap under pressure", "method": {"name": "r²SCAN+rVV10, from cells of slightly less and more volume with the shape and atoms relaxed, at 0 K", "program": "dft", "known_error": "In our tests of r²SCAN on nine mostly stiff crystals without moments, the gap's dE/d ln V was on average 1.0 eV from the measured one and its dE/dP 7 meV per GPa, though a soft crystal's error per GPa can be many times that."}, "notes": ["Its molecules, chains or layers are only weakly bound to one another, so the modulus, and any slope per GPa, is rough.", "The remaining notes are on the crystal's structure and ground state.", "The gap in r²SCAN+rVV10 is typically 20 to 30% too narrow, by our tests."], "structure": {"cell": {"a": 15.095, "b": 5.841, "c": 11.788, "beta": 100.93}, "sites": [["Zn", "4e", 0, 0.1604, 0.25], ["H", "8f", 0.0134, 0.5138, 0.1192], ["H", "8f", 0.0382, 0.2925, 0.0562], ["H", "8f", 0.1314, 0.1011, 0.6041], ["H", "8f", 0.2207, 0.2785, 0.2], ["C", "8f", 0.0985, 0.187, 0.8671], ["C", "8f", 0.1736, 0.3469, 0.8874], ["C", "8f", 0.1978, 0.0431, 0.5962], ["C", "8f", 0.2444, 0.152, 0.1464], ["C", "8f", 0.2453, 0.3504, 0.4654], ["O", "8f", 0.0274, 0.2272, 0.9063], ["O", "8f", 0.04, 0.3581, 0.1335], ["O", "8f", 0.109, 0.0099, 0.8083], ["O", "8f", 0.1666, 0.4668, 0.4558]], "relaxed_in": "r²SCAN+rVV10", "starting_structure": "a measured one from the Crystallography Open Database"}, "values": {"gap_slope_with_pressure_meV_per_GPa": -56.4, "gap_slope_with_log_volume_eV": 1.25, "least_direct_gap_slope_with_log_volume_eV": 1.02, "hydrostatic_bulk_modulus_GPa": 22.1}, "ground_state": {"method": "r²SCAN+rVV10", "program": "dft", "energy_above_hull_meV_per_atom": 200, "band_gap_eV": 2.24, "magnetic_order": "none"}, "notes_on_the_results": {"notes": ["With 2% less and more volume (steps of 0.02 in ln V), and the shape and atoms relaxed, the pressure changes by +0.48 and −0.41 GPa, which is a bulk modulus of 22.1 GPa. Each 1% of volume changes a by 0.48%, b by 0.14% and c by 0.36%, and the angles too.", "The r²SCAN+rVV10 gap changes by −26 meV when squeezed and by +24 meV when stretched, so dE/d ln V is 1.25 eV and dE/dP is −56.4 meV per GPa.", "The least direct gap changes by −21 meV when squeezed and by +20 meV when stretched, so its dE/d ln V is 1.02 eV and its dE/dP is −46.2 meV per GPa."]}, "run_times": {"this_property": ["r²SCAN+rVV10 relaxation in a fixed cell, 9 runs (54 atoms, 108 k-points): from 23 s (1 step) to 71 s (9 steps) on 16 vCPUs (AMD EPYC), summing to 7.3 min.", "r²SCAN+rVV10 single point with band energies, 3 runs (54 atoms, 24 k-points, bands at 33 k-points): 13 to 17 s each on 16 vCPUs (AMD EPYC), summing to 44 s.", "Together these used 2.1 vCPU-hours."]}}